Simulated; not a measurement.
{"formula": "Nb2CP", "space_group": "P6_3/mmc", "property": "Bader charges", "method": {"name": "r²SCAN, with Bader's analysis of the density", "program": "our DFT code", "known_error": "In our tests on over 100 crystals, our DFT code's and VASP's mean charges of an element differed by 0.01 e in the median, and by about 0.3 e at most, in perchlorates, where our DFT code's match a calculation with all the electrons."}, "notes": ["A Bader charge is not an oxidation state: in a salt it's usually smaller, and in an alloy it also counts how the atoms share the space.", "Our own script averages the atoms' charges, and gives any maximum of the density on a bond between two like atoms of a non-metal or metalloid to those atoms.", "Electrons between the atoms, as in an electride, count as an atom's unless the density has a maximum there."], "values": {"mean_charges_e": {"Nb": 1.56, "C": -1.85, "P": -1.26}, "mean_basin_volumes_Å3": {"Nb": 12.1, "C": 11.8, "P": 18.7}}, "structure": {"cell": {"a": 3.306, "c": 11.542}, "sites": [["Nb", "4f", "1/3", "2/3", 0.5997], ["C", "2a", 0, 0, 0], ["P", "2c", "1/3", "2/3", 0.25]], "relaxed_in": "r²SCAN", "starting_structure": "a calculated one from the Materials Project"}, "ground_state": {"method": "r²SCAN", "program": "our DFT code", "energy_above_hull_meV_per_atom": 11, "magnetic_order": "none"}, "run_times": {"this_property": ["Our DFT code, r²SCAN single point with Bader charges (8 atoms, 1,125 k-points): 8 s on 4 vCPUs (AMD EPYC)."]}}